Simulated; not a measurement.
{"formula": "CaMg5As4", "space_group": "P-3m1", "property": "phonon spectrum", "method": {"name": "harmonic phonons by finite displacements in r²SCAN", "program": "The DFT code for the forces and phonopy 4.13 for the interpolation, with our own scripts for the force constants and sums", "known_error": "In our tests of r²SCAN on insulators without moments, the highest optical frequency at Γ, without any longitudinal shift, was typically 1.3% from the measured one (91 crystals) and the entropy at 298 K 1.2% (62), with nine in ten within about 6 and 4%, but one soft polar mode was 30% too low."}, "notes": ["The force constants are from frozen waves at 4 distinct wavevectors, on a superlattice that is at least 8 Å across.", "The LO–TO splitting is from Born charges and ε∞ found by perturbation theory with r²SCAN.", "The optical frequencies at Γ are without the shift of the longitudinal modes.", "On a superlattice under 10 Å across the displacements may be off by 5% or more, since it has few of the long waves on which they rest.", "The sums over the modes are given whether or not the crystal survives to each temperature, and leave out anharmonicity and thermal expansion.", "An instability between the calculated wavevectors could be missed, as could a weak one to a uniform strain.", "The Debye temperature is that of a Debye spectrum with the same mean frequency, and can lie far from the usual one, which rests on the sound waves.", "The dispersion's lines are in the reciprocal axes of the conventional cell, and run from Γ up to the wave that doubles the primitive cell. A point with * is interpolated, which is least sure for the lowest branches, and can make a real mode imaginary. At ζ = 0 the longitudinal modes have their shift for that direction. On a superlattice under 10 Å across, a low mode with * can be off by half or more, as one was in our test of HfVGe.", "The remaining notes are on the crystal's structure and ground state.", "The gap in r²SCAN is typically 20 to 30% too narrow, by our tests."], "values": {"has_imaginary_modes": false, "highest_frequency_cm-1": 347, "optical_frequencies_at_gamma_cm-1": [63, 63, 80, 80, 105, 114, 114, 134, 135, 135, 159, 159, 168, 174, 225, 248, 268, 268, 269, 269, 271, 283, 288, 288, 288, 288, 289], "highest_longitudinal_frequency_at_gamma_cm-1": 320, "frequencies_at_zone_boundary_cm-1": {"A": [32, 32, 42, 42, 62, 63, 99, 99, 100, 100, 138, 138, 157, 158, 158, 158, 228, 235, 259, 268, 268, 268, 269, 269, 287, 287, 288, 288, 290, 291], "M": [73, 79, 83, 117, 118, 120, 125, 128, 131, 132, 151, 152, 158, 159, 160, 170, 177, 185, 216, 227, 227, 237, 256, 259, 286, 288, 302, 313, 314, 347], "L": [73, 79, 92, 103, 117, 121, 122, 124, 135, 140, 148, 152, 159, 160, 163, 170, 175, 185, 218, 225, 230, 233, 257, 258, 287, 287, 301, 304, 330, 342]}, "dispersion_cm-1": {"(ζ, 0, 0)": {"ζ = 0": [0, 0, 0, 63, 63, 80, 81, 105, 114, 114, 134, 135, 153, 159, 168, 172, 174, 225, 248, 268, 268, 269, 271, 283, 287, 288, 288, 288, 289, 320], "ζ = 1/4*": [55, 69, 72, 78, 101, 109, 114, 120, 127, 137, 143, 150, 151, 153, 165, 168, 177, 179, 233, 237, 246, 249, 262, 265, 287, 288, 302, 306, 318, 328], "ζ = 1/2": [73, 79, 83, 117, 118, 120, 125, 128, 131, 132, 151, 152, 158, 159, 160, 170, 177, 185, 216, 227, 227, 237, 256, 259, 286, 288, 302, 313, 314, 347]}, "(ζ, ζ, 0)": {"ζ = 0": [0, 0, 0, 63, 63, 80, 81, 105, 114, 114, 134, 135, 153, 159, 168, 172, 174, 225, 248, 268, 268, 269, 271, 283, 287, 288, 288, 288, 289, 320], "ζ = 1/3*": [88, 99, 99, 119, 123, 123, 136, 136, 139, 147, 151, 151, 159, 160, 162, 162, 171, 171, 210, 210, 222, 222, 268, 281, 299, 299, 300, 308, 315, 315], "ζ = 1/2": [73, 79, 83, 117, 118, 120, 125, 128, 131, 132, 151, 152, 158, 159, 160, 170, 177, 185, 216, 227, 227, 237, 256, 259, 286, 288, 302, 313, 314, 347]}, "(0, 0, ζ)": {"ζ = 0": [0, 0, 0, 63, 63, 80, 80, 105, 114, 114, 134, 135, 135, 159, 159, 168, 225, 247, 248, 268, 268, 269, 269, 272, 288, 288, 288, 288, 289, 292], "ζ = 1/4*": [18, 18, 32, 54, 54, 88, 88, 90, 109, 109, 137, 137, 144, 159, 159, 165, 226, 240, 255, 268, 268, 269, 269, 270, 287, 287, 288, 288, 290, 292], "ζ = 1/2": [32, 32, 42, 42, 62, 63, 99, 99, 100, 100, 138, 138, 157, 158, 158, 158, 228, 235, 259, 268, 268, 268, 269, 269, 287, 287, 288, 288, 290, 291]}}, "density_of_states": {"bin_width_cm-1": 20, "percent_of_modes": [0, 0, 1, 5, 6, 8, 12, 14, 11, 2, 3, 7, 3, 7, 7, 9, 3, 0]}, "mean_frequency_cm-1": 188, "mean_frequency_by_element_cm-1": {"Ca": 162, "Mg": 227, "As": 146}, "debye_temperature_of_the_mean_frequency_K": 361, "widest_gap_cm-1": 0, "zero_point_energy_meV_per_atom": 35.0, "vibrational_free_energy_meV_per_atom": {"50 K": 35, "100 K": 32, "200 K": 15, "298 K": -12, "600 K": -137, "1000 K": -363}, "vibrational_entropy_J_per_K_mol_atoms": {"50 K": 2.5, "100 K": 9.4, "200 K": 22.0, "298 K": 30.8, "600 K": 47.5, "1000 K": 60.1}, "isochoric_heat_capacity_J_per_K_mol_atoms": {"50 K": 5.9, "100 K": 14.4, "200 K": 21.1, "298 K": 23.1, "600 K": 24.5, "1000 K": 24.8}, "isochoric_specific_heat_at_298_K_J_per_g_K": 0.5, "mean_on_site_force_constant_N_per_m": {"Ca": 66, "Mg": 82, "As": 110}, "rms_displacement_along_one_axis_at_298_K_Å": {"Ca": 0.099, "Mg": 0.11, "As": 0.091}, "rms_displacement_along_one_axis_at_0_K_Å": {"Ca": 0.053, "Mg": 0.061, "As": 0.043}, "rms_displacement_by_axis_at_298_K_Å": {"Ca": {"c": 0.097, "perpendicular to c": 0.1}, "Mg": {"c": 0.109, "perpendicular to c": 0.11}, "As": {"c": 0.09, "perpendicular to c": 0.092}}}, "structure": {"cell": {"a": 4.304, "c": 13.853}, "sites": [["Ca", "1a", 0, 0, 0], ["Mg", "1b", 0, 0, 0.5], ["Mg", "2d", "1/3", "2/3", 0.1895], ["Mg", "2d", "1/3", "2/3", 0.6726], ["As", "2d", "1/3", "2/3", 0.3873], ["As", "2d", "1/3", "2/3", 0.8703]], "relaxed_in": "r²SCAN", "starting_structure": "a calculated one, made by putting other elements into a structure from the Materials Project or the Crystallography Open Database and relaxing it with the learned potential PET-OMat"}, "ground_state": {"method": "r²SCAN", "program": "dft", "energy_above_hull_meV_per_atom": 17, "magnetic_order": "none"}, "notes_on_the_results": {"notes": ["The zone's boundary is listed only where a wave doubles the cell. The softest mode there has 67% of its kinetic energy on As, 20% on Mg and 13% on Ca, and moves the atoms mostly perpendicular to c.", "The spectrum has no gap wider than 6 cm⁻¹."]}, "run_times": {"this_property": ["r²SCAN single point (10 atoms, 256 k-points): 18 s on 4 vCPUs (AMD EPYC).", "r²SCAN single point, 39 runs: from 12 s (10 atoms, 256 k-points) to 35 s (20 atoms, 128 k-points) on 16 vCPUs (AMD EPYC), summing to 16 min.", "r²SCAN DFPT permittivity and Born charges with their ground state (10 atoms, 98 k-points, 243-point k-mesh for the density and further k-points of its own for the field's response): 26 s on 16 vCPUs (AMD EPYC).", "phonopy, phonon spectrum and thermal properties from given force constants (10 atoms): 2 s on 4 vCPUs (AMD EPYC).", "phonopy, phonon density of states from given force constants (10 atoms): 2 s on 4 vCPUs (AMD EPYC).", "phonopy, phonon dispersion from given force constants (10 atoms): 2 s on 4 vCPUs (AMD EPYC).", "Together these used 4.4 vCPU-hours."]}}